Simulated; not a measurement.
{"formula": "TbInO3", "space_group": "P6_3cm", "property": "relaxed structure and ground state", "method": {"name": "r²SCAN+D4", "program": "our DFT code", "in_general": "The crystal is relaxed with density functional theory in our DFT code, a plane-wave PAW code, using r²SCAN+D4, with spin. That is r²SCAN, a meta-GGA functional, with the D4 correction for dispersion forces. DFT starts from a learned potential's guess (PET-MAD or PET-OMat) where that lies near the starting structure, and from the starting structure too where the guess goes far. A few collinear magnetic orders are tried wherever a moment survives, and the relaxation keeps the starting symmetry unless such an order lowers it. All this is at 0 K, for perfectly ordered crystals, without zero-point energy, spin–orbit coupling or a Hubbard U. D4 adds an attraction between pairs of atoms, whose strength goes by their elements, their numbers of neighbours and their estimated charges, and a term for triples. For many elements the pairs' strength can change abruptly with the number of neighbours, which put steps of up to 40 meV per atom in the energies of their measured crystals as we scaled the cells. Such steps turned up with Be, Na, Mg, K, Ca, Cr, Mn, Fe, Co, Ni, Rb, Sr, Tc, Ru, Pd, In, Sn, Cs, Ba, Eu, Re, Os, Tl and Pb, though seldom with some of them. Smaller ones, of up to about 7 meV per atom, also turned up with some of the other elements, most often Mo and W.", "caveats": ["Holding 4f in the core leaves false steps in formation energy. Beyond La's own error against measurement, our sesquioxides in plain r²SCAN are bound too weakly by 0.4 eV for each Pr, 0.25 for Nd and 0.1 for Sm, and too strongly by up to 0.1 for Tb to Er and 0.2 for Tm.", "The steps are smaller in alloys. The energy above competing phases mostly cancels these steps. A frozen 4f shell overstates the lanthanides' contraction. In our r²SCAN tests against measured cells, insulators' volumes were typically 2% too large with Pr or Nd and 1 to 2% too small with Dy to Tm, against 0.5% too large with Y, La or Lu.", "Tb's filled 4f level can really lie above the anions' bands, and narrow the gap greatly. Tb₂O₃'s measured optical gap is 3.8 eV (quoted by Gillen et al., arXiv:1208.0503), while in our test HSE06 gave 5.1 with that shell frozen.", "Our PAW files hold the 4f electrons of Tb in the core, as those of a trivalent ion, so its 4f moments and levels are left out unless a method treats that shell by name."]}, "notes": ["Tb is calculated as trivalent, with its 4f electrons held in the core, so their moment and levels are left out. Its PAW file is pslibrary's, regenerated by Quantum ESPRESSO 7.5's atomic code with an added f projector that was set by agreement with VASP.", "Holding 4f in the core leaves false steps in formation energy. Beyond La's own error against measurement, our sesquioxides in plain r²SCAN are bound too weakly by 0.4 eV for each Pr, 0.25 for Nd and 0.1 for Sm, and too strongly by up to 0.1 for Tb to Er and 0.2 for Tm. Gd's and Lu's, with 4f in the valence, are 0.15 and 0.2 too weak on that scale. The steps are smaller in alloys. The energy above competing phases mostly cancels these steps. A frozen 4f shell overstates the lanthanides' contraction. In our r²SCAN tests against measured cells, insulators' volumes were typically 2% too large with Pr or Nd and 1 to 2% too small with Dy to Tm, against 0.5% too large with Y, La or Lu. Tb's filled 4f level can really lie above the anions' bands, and narrow the gap greatly. Tb₂O₃'s measured optical gap is 3.8 eV (quoted by Gillen et al., arXiv:1208.0503), while in our test HSE06 gave 5.1 with that shell frozen.", "The dispersion term of r²SCAN+D4 can change abruptly with an atom's number of neighbours. As we scaled measured crystals' cells, this put steps of up to 8 meV per atom in the energies of some with In. We didn't check this crystal or its elements' references for such a step. One could make its cell and energy wrong."], "values": {"volume_Å3_per_atom": 14.03, "density_g_per_cm3": 7.61, "band_gap_eV": 2.62, "least_direct_gap_eV": 2.8, "magnetic_order_without_4f_moments": "none"}, "structure": {"cell": {"a": 6.298, "c": 12.256}, "sites": [["Tb", "2a", 0, 0, 0], ["Tb", "4b", "1/3", "2/3", 0.0374], ["In", "6c", 0.3335, 0, 0.2712], ["O", "2a", 0, 0, 0.3028], ["O", "4b", "1/3", "2/3", 0.2429], ["O", "6c", 0.305, 0, 0.1005], ["O", "6c", 0.363, 0, 0.4402]], "relaxed_in": "r²SCAN+D4", "starting_structure": "a measured one from the Crystallography Open Database", "before_relaxation": {"space_group": "P6_3cm", "cell": {"a": 6.309, "c": 12.307}, "sites": [["Tb", "2a", 0, 0, 0], ["Tb", "4b", "1/3", "2/3", 0.0321], ["In", "6c", 0.334, 0, 0.2688], ["O", "2a", 0, 0, 0.3], ["O", "4b", "1/3", "2/3", 0.246], ["O", "6c", 0.317, 0, 0.1001], ["O", "6c", 0.3654, 0, 0.4367]]}}, "measured": ["Measured at an unlisted temperature: a = 6.309 Å and c = 12.307 Å (Min et al., Crystals, 2023; COD 1568586). The relaxed volume is 0.8% smaller. In the measured cell, the relaxed fractional coordinates put every atom within 0.08 Å of its measured place."], "notes_on_the_results": {"notes": ["Relaxed TbInO₃: space group P6_3cm, 30 atoms in the primitive cell, 14.03 Å³ per atom, 7.61 g/cm³", "Neighbours: Tb1 and Tb2 have 7 O at 2.28 to 2.52 Å. In has 5 O at 2.08 to 2.14 Å [InO₅ trigonal bipyramid]. O1 and O2 have 3 In at 2.13 to 2.14 Å and 1 Tb at 2.42 to 2.52 Å. O3 and O4 have 1 In at 2.08 to 2.10 Å and 3 Tb at 2.28 to 2.40 Å. The shortest Tb–In distance is 3.50 Å, In–In 3.64 Å and Tb–Tb 3.64 Å.", "Formation energy: −2.914 eV per atom, from hcp Tb (space group P6_3/mmc; taken without spin, though weak 5d moments would lower it by about 20 meV per atom), fcc In (space group Fm-3m, not its usual form) and O₂ molecules.", "Magnetism: no moments survive from a start with parallel spins. Tb's 4f moment is left out, since its 4f electrons are held in the core.", "Band gap (r²SCAN+D4): 2.62 eV, indirect, from a point near k = (0.38, 0, 0) to Γ. The least direct gap is 2.80 eV, at Γ. Here k is in the reciprocal axes of the conventional cell."]}, "run_times": {"this_calculation": ["The learned potential PET-OMat, first guess at the structure, which DFT may not use (30 atoms): 9 s on 4 vCPUs (AMD EPYC).", "Our DFT code, r²SCAN+D4 single point, 2 runs (30 atoms): 23 s (32 k-points, spin-polarised) and 27 s (108 k-points) on 4 vCPUs (AMD EPYC).", "Our DFT code, r²SCAN+D4 relaxation (30 atoms, 32 k-points, 5 steps): 12 s on 16 vCPUs (AMD EPYC).", "Our DFT code, r²SCAN+D4 single point with band energies (30 atoms, 32 k-points, bands at 40 k-points): 24 s on 16 vCPUs (AMD EPYC).", "Our DFT code, r²SCAN+D4 single point with band energies (30 atoms, 32 k-points, bands at 13 k-points): 19 s on 4 vCPUs (AMD EPYC).", "Together these used 15 vCPU-minutes."]}}